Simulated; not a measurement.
{"formula": "Ca3In2Ga2", "space_group": "C2/m", "property": "relaxed structure and formation energy", "method": {"name": "r²SCAN", "program": "dft", "known_error": "On alloys and other crystals with few anions or none in our tests, it missed measured formation enthalpies by 0.05 eV per atom and volumes by 1.5% on average. Its competing phases and elements may have used any of our builds. Put on one zero, their energies agreed within 0.13 meV per atom in nine of ten, but about one magnetic run in fifty ended in another state."}, "notes": ["A learned potential took the relaxation's first steps, and DFT finished it. No distortion of lower symmetry was looked for, except any that an order of spins or orbitals brings, so the crystal may be unstable against one.", "The hull is built from a list of measured and predicted phases of these elements, in the same method. Most of those were relaxed by a learned potential and then loosely by DFT, which in a few left the potential's cell as it was.", "The states at the Fermi level are averaged over about 0.1 eV.", "A label such as Ca1 counts that element's sites, in the structure's order.", "The formation energy is relative to fcc Ca, tetragonal In and α-Ga.", "Our list of phases has no other structure of this formula, so none was compared."], "structure": {"cell": {"a": 11.784, "b": 4.158, "c": 8.496, "beta": 114.11}, "sites": [["Ca", "2a", 0, 0, 0], ["Ca", "4i", 0.1932, 0, 0.6551], ["In", "4i", 0.4699, 0, 0.6617], ["Ga", "4i", 0.3044, 0, 0.063]], "relaxed_in": "r²SCAN", "before_relaxation": {"source": "a calculated one from the Alexandria database", "space_group": "C2/m", "cell": {"a": 11.852, "b": 4.178, "c": 8.54, "beta": 113.8}, "sites": [["Ca", "2a", 0, 0, 0], ["Ca", "4i", 0.1926, 0, 0.6562], ["In", "4i", 0.4672, 0, 0.6619], ["Ga", "4i", 0.3071, 0, 0.0619]]}}, "values": {"formation_energy_eV_per_atom": -0.564, "energy_above_hull_meV_per_atom": 28, "cohesive_energy_eV_per_atom": 2.95, "band_gap_eV": 0.0, "states_at_fermi_level_per_eV_per_atom": 0.34, "unenhanced_sommerfeld_coefficient_mJ_per_K2_per_mol_of_atoms": 0.81, "density_g_per_cm3": 4.28, "volume_Å3_per_atom": 27.14, "magnetic_order": "none", "dimensions_of_bonding": 3, "is_polar": false, "nearest_neighbours_Å": {"Ga–Ga": 2.45, "In–Ga": 2.73, "Ca–Ga": 3.16}, "neighbours": {"Ca1": "6 Ga (4 at 3.31 and 2 at 3.40 Å) and 4 In at 3.45 Å", "Ca2": "3 Ga (2 at 3.16 and 1 at 3.17 Å), 5 In (1 at 3.24, 2 at 3.32 and 2 at 3.37 Å) and 2 Ca at 3.99 Å", "In": "1 Ga at 2.73 Å, 1 In at 3.11 Å and 7 Ca at 3.24 to 3.45 Å", "Ga": "2 Ga at 2.45 Å (116° apart), 1 In at 2.73 Å and 6 Ca at 3.16 to 3.40 Å"}, "lowest_mixture_of_other_formulas": [{"formula": "CaIn", "space_group": "I4/mmm", "share_of_atoms": 0.571, "formation_energy_eV_per_atom": -0.586, "structure_is_from": "the Materials Project"}, {"formula": "CaGa2", "space_group": "P6_3/mmc", "share_of_atoms": 0.429, "formation_energy_eV_per_atom": -0.601, "structure_is_from": "the Materials Project"}], "energy_above_that_mixture_meV_per_atom": 28}, "notes_on_the_results": {"notes": ["No moments survive from a start with parallel spins."]}, "run_times": {"relaxation_and_ground_state": ["The learned potential PET-MAD, first guess at the structure, which DFT may not use (7 atoms): 14 s on 4 vCPUs (AMD EPYC).", "r²SCAN single point, 3 runs (7 atoms): from 13 s (54 k-points, spin-polarised) to 21 s (189 k-points, spin-polarised, light settings) on 4 vCPUs (AMD EPYC), summing to 49 s.", "r²SCAN single point (7 atoms, 480 k-points): 7 s on 16 vCPUs (AMD EPYC).", "r²SCAN relaxation (7 atoms, 240 k-points, 6 steps): 11 s on 16 vCPUs (AMD EPYC).", "r²SCAN single point with band energies (7 atoms, 240 k-points, bands at 314 k-points): 11 s on 16 vCPUs (AMD EPYC).", "Together these used 12 vCPU-minutes."]}}